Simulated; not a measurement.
{"film": "amorphous In–Ga oxide (In:Ga = 2:1)", "defect": "one added H", "method": "Plane-wave PAW DFT in VASP 6.6.1, with the potentials In_d, Ga_d_GW, Zn, O and H, at 450 eV, in a periodic amorphous cell of about 72 metal atoms, made self-consistent at the one k-point (¼, ¼, ¼). Each run begins with a rough one in PBEsol, which in a charged cell gives a BRMIX warning, as it starts from neutral atoms. Every run is a single point at a structure that r²SCAN relaxed in our DFT code, in a cell that a learned potential had quenched. A defect's structure is a minimum from a search about one site. It needn't be the lowest there, nor its charge the stable one. The cell has one defect for about 100 O, and a uniform background cancels any charge. Its O are matched to the perfect film's by the least movement, which also names any vacant site, and a distance from the defect is from the nearest of that site and its H. r²SCAN and LAK are meta-GGAs, and HSE06 is a screened hybrid. A shift is a core electron's binding energy, as XPS sees it, less its element's mean in the perfect cell. An initial-state shift has no hole, and is that of the depth of r²SCAN's 1s level, for the metals too. A shift with the hole comes from the cost in total energy of taking an electron from one atom's O 1s, In 3d, Ga 2p or Zn 2p shell and out of the cell, while the valence electrons relax, without spin, and the atoms and the other core electrons are held. That cost less the 1s level's depth is set against its mean over eight O, or two atoms of that metal, drawn at random from the perfect cell, and the difference is added to the initial-state shift. A defect's cell is aligned with the perfect one on the levels of the half of the atoms that lie furthest from the defect. The atoms described are any hydroxyl's O, the nearest metal to any H on metal and, where electrons are trapped, the nearby metal or pair of metals whose spheres gain most s electrons in r²SCAN. Beside an H, those must also match the metals that hold the electrons in our DFT code. If that leaves no O or no metal, the most changed one is added, which is that within 4 Å whose 1s level the defect moves most, up or down. In, Ga and Zn count as bonded to O within 2.65, 2.35 and 2.5 Å, and to H within 2.45, 2.2 and 2.25, and H to O within 1.3.", "film's_making": "The film is modelled by 8 cubic, periodic and stoichiometric cells of 180 atoms, with no surface and no hydrogen of their own. A learned potential cooled each from a melt, at 10 K/ps from 1,900 to 700 K, at no pressure. r²SCAN relaxed the cells to zero pressure, though a cube keeps a shear stress of about 1 GPa, and aged them: it put a vacancy (neutral, and +2) or a proton at each O, or a hydride beside each metal atom, relaxed, undid that and relaxed again, and kept any form that was over 0.04 eV lower with no O–O or metal–metal bond. A wider search can still find lower ones. A sputtered or ALD film isn't made so, and its structure may differ.", "known_errors": "An initial-state shift can have the wrong sign beside a defect: in our first 450 or so defects, r²SCAN's hole added 0.4 to 1.0 eV at a hydroxyl, and took 0.3 to 1.0 eV from a metal with trapped electrons, 0.2 ± 0.1 from a hydride's metal and 0.1 ± 0.2 from an O beside a vacancy. Beside a charged defect that was alone, with no free carriers, the shifts would be roughly 0.2 eV higher for each positive charge and lower for each negative one, which can be 100% of them, and that isn't added. The few drawn atoms leave the zero of the shifts with a hole unsure by about 0.04 eV, or 8% of a shift of 0.5 eV. In five defects' cells, a cutoff of 600 eV or four k-points moved r²SCAN's shifts by at most 0.01 eV, or 2% of their mean size. Between gases, such shifts were within about 5% of those of PySCF with all electrons, though each metal had only two or three gases. No larger cell was tried, and no second code has repeated a film.", "lab_check": "Against hydroxyls' measured O 1s shifts in eight crystalline hydroxides and oxyhydroxides, r²SCAN's were 14% (0.16 eV) off on average, mostly too small, which passes our bar of 25%. LAK's and HSE06's were 12% off. In amorphous InGaZnO₄, ZnGa₂O₄ and ZnAl₂O₄, seven separations of O 1s from a metal's line, less the same in that metal's own oxide, were 92% (0.23 eV) off in r²SCAN, which misses that bar, though the sources themselves scatter by 0.1 to 0.3 eV. The shifts of metal–metal bonds in GaSe and InSe had the right sign and were 33% too small, but are too few for a test. No shift at a vacancy or a hydride was checked.", "series": "XPS shifts: added H atoms in amorphous In–Ga oxide (In:Ga = 2:1)", "cell": {"name": "cell 1, site 134", "atoms_with_no_defect": "In48 Ga24 O108", "side_Å": 13.25, "film's_density_g/cm³": 6.44}, "charge": "+1", "hydrogen_is": "a hydroxyl", "atoms_within_4_Å_of_the_defect_or_described_below,_by_their_numbers_in_this_cell,_xyz_in_Å": "H 180: 0.00 0.00 0.00; O 170: -0.64 -0.74 -0.09; O 134: 0.65 1.48 -0.81; Ga 64: 0.35 -2.33 0.29; In 44: -1.05 0.90 -1.96; O 81: -1.89 1.54 -0.10; Ga 65: -0.07 2.47 0.64; Ga 51: -2.47 -0.11 0.67; O 145: 1.17 0.22 2.40; O 120: 2.05 -1.60 0.88; In 0: 2.58 0.65 0.91; O 85: 0.97 -0.09 -3.00; O 144: 1.82 2.64 1.25; O 109: -0.80 2.44 2.32; O 89: 1.40 -2.91 -1.30; O 83: 0.11 -2.60 2.33; O 147: -1.17 -3.30 0.09; O 119: -2.55 -0.60 2.43; Ga 63: 1.58 -1.51 2.87; In 47: 2.13 1.68 -2.41; O 99: -3.40 -1.30 -0.47; O 130: 3.45 0.90 -0.97; Ga 68: 1.72 -1.76 -2.81; O 91: -1.69 -0.13 -3.59", "about_this_form": ["A wider search in r²SCAN has since found a lower form at this site and charge.", "The film doesn't go back once this defect is undone, so its changes include a lasting rearrangement."], "atoms": [{"line": "O 1s of atom 170", "is": "a hydroxyl's O", "neighbours_(and_how_many_O_each_metal_has)": "Ga at 1.91 Å (5 O), Ga at 2.08 Å (5 O), In at 2.52 Å (6 O); H at 0.978 Å", "from_the_defect_Å": 0.98, "in_the_perfect_film": "Ga at 1.81 Å (4 O), Ga at 2.00 Å (5 O), In at 2.19 Å (6 O)", "moved_from_there_Å": 0.66, "initial-state_shift_in_r²SCAN_eV": 1.08, "of_which_the_change_from_the_perfect_film_eV": 0.93, "shift_with_the_hole_eV": {"r²SCAN": 1.81, "LAK": 1.94, "HSE06": 1.8}}, {"line": "In 3d of atom 44", "is": "the most changed metal within 4 Å", "neighbours": "O at 2.03, 2.12, 2.14, 2.14, 2.48 and 2.52 Å; nearest metal Ga at 3.16 Å", "from_the_defect_Å": 2.4, "in_the_perfect_film": "O at 2.06, 2.14, 2.17, 2.18, 2.19 and 2.37 Å; nearest metal Ga at 3.05 Å", "moved_from_there_Å": 0.23, "initial-state_shift_in_r²SCAN_eV": 0.27, "of_which_the_change_from_the_perfect_film_eV": 0.53, "shift_with_the_hole_eV": {"r²SCAN": 0.24, "LAK": 0.24, "HSE06": 0.27}}], "other_atoms_within_4_Å": {"columns": "the atom (and its neighbours), its distance from the defect in Å, its initial-state shift in r²SCAN, and the change in that from the perfect film, in eV", "rows": ["O 134 (In2Ga, was In3Ga) 1.81 0.02 0.15", "Ga 64 (5 O, was 4 O) 2.37 0.21 -0.05", "O 81 (In2Ga2) 2.44 0.24 0.18", "Ga 65 (5 O) 2.55 0.05 0.13", "Ga 51 (5 O) 2.56 -0.04 0.16", "O 145 (In2Ga) 2.67 -0.13 -0.01", "O 120 (In2Ga2) 2.75 0.08 -0.33", "In 0 (5 O, was 6 O) 2.81 0.24 0.02", "O 85 (In3Ga) 3.15 0.26 -0.13", "O 144 (In2Ga) 3.44 -0.09 0.16", "O 109 (In2Ga) 3.46 -0.41 0.18", "O 89 (In2Ga2) 3.48 0.60 -0.29", "O 83 (In2Ga2, was In3Ga) 3.49 0.57 0.66", "O 147 (InGa2, was In2Ga2) 3.50 -0.41 -0.44", "O 119 (In2Ga) 3.57 -0.31 0.07", "Ga 63 (5 O) 3.61 -0.03 0.18", "In 47 (6 O) 3.63 0.50 0.01", "O 99 (In2Ga) 3.67 0.10 0.23", "O 130 (In3) 3.70 0.14 0.03", "Ga 68 (4 O) 3.73 0.00 -0.11", "O 91 (In3) 3.97 -0.12 0.26"]}, "initial-state_shifts_in_r²SCAN_of_the_cell's_107_O_other_than_a_hydroxyl's": {"mean_change_from_the_perfect_film_of_the_14_within_4_Å_eV": 0.05, "greatest_eV": {"here": 1.0, "at_the_same_sites_in_the_perfect_film": 1.0}, "number_over_+0.8_eV": {"here": 1, "at_the_same_sites_in_the_perfect_film": 2}}, "rough_addition_to_the_shifts_beside_the_defect_if_it_were_alone,_with_no_background_or_free_carriers,_as_a_point_charge_in_the_film's_calculated_static_permittivity_eV": 0.17, "mean_seconds_for_one_hole_on_16_vCPUs,_with_the_last_two_starting_from_r²SCAN's_orbitals": {"the start in PBEsol": 204, "r²SCAN": 307, "LAK": 430, "HSE06": 2130}, "run_times": ["r²SCAN ground state, with core levels and field gradients, in VASP, 2 runs (180 to 181 atoms): 968 to 1,201 s each on 16 vCPUs (AMD EPYC).", "single points with a core hole in r²SCAN, then LAK, then HSE06, in VASP, 2 runs (181 atoms): 2,623 to 3,519 s each on 16 vCPUs (AMD EPYC, Intel Xeon).", "LAK ground state, with core levels and field gradients, in VASP (181 atoms): 611 s on 16 vCPUs (AMD EPYC).", "HSE06 ground state, with core levels and field gradients, in VASP (181 atoms): 2,731 s on 16 vCPUs (AMD EPYC)."]}